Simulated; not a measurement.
{"formula": "Ca3Ga2Ge4O14", "space_group": "C2", "property": "electronic permittivity and Born charges", "method": {"name": "HSE06 perturbation theory, with the ions held, on the structure from r²SCAN", "program": "dft", "known_error": "In our tests of HSE06 on 19 crystals without moments, the electronic permittivity was typically 2% from the measured one, and at worst 35% too low."}, "notes": ["The indices and the reflectance, at normal incidence, hold well below the gap and above the vibrations, and the polarisability is by Clausius and Mossotti's relation. A single permittivity is a mean over directions, and the single index and the reflectance follow from the mean electronic permittivity. The principal indices are listed lowest first, and the birefringence is their spread.", "Tensors have x along a and y in the plane of a and b, and a Born tensor is that of the atom at its site's listed position, with a row for each direction of the field. An element's sites are numbered in the structure's order.", "The structure's stability wasn't tested in HSE06.", "The remaining notes are on the crystal's structure and ground state.", "The gap in r²SCAN is typically 20 to 30% too narrow, by our tests."], "caution": "Some of these results are doubtful; see the notes after them.", "values": {"electronic_permittivity": 3.18, "refractive_index": 1.78, "principal_refractive_indices": [1.774, 1.776, 1.803], "birefringence": 0.03, "reflectance_below_the_gap": 0.079, "electronic_polarisability_Å3_per_formula_unit": 28.3, "electronic_permittivity_tensor": [[3.15, 0, 0], [0, 3.15, 0], [0, 0, 3.25]], "born_charges_e": [{"site": "Ca1", "mean": 2.48, "tensor": [[2.37, 0, 0.05], [0, 2.63, 0], [-0.02, 0, 2.44]]}, {"site": "Ca2", "mean": 2.5, "tensor": [[2.6, -0.09, -0.04], [-0.07, 2.44, -0.02], [0.06, 0.02, 2.44]]}, {"site": "Ga", "mean": 2.96, "tensor": [[3.22, 0.21, 0.28], [0.21, 2.86, -0.3], [0.02, 0.15, 2.81]]}, {"site": "Ge1", "mean": 3.91, "tensor": [[3.27, 0, -0.02], [0, 3.65, 0], [-0.22, 0, 4.81]]}, {"site": "Ge2", "mean": 3.45, "tensor": [[3.22, 0, -0.57], [0, 3.87, 0], [0.08, 0, 3.27]]}, {"site": "Ge3", "mean": 3.1, "tensor": [[3.2, 0.02, 0.05], [-0.07, 3.18, -0.02], [-0.02, 0.07, 2.91]]}, {"site": "O1", "mean": -2.03, "tensor": [[-1.85, -0.15, 0.33], [-0.08, -1.94, 0.13], [0.31, 0.09, -2.29]]}, {"site": "O2", "mean": -1.95, "tensor": [[-1.74, 0.09, -0.12], [0.14, -1.94, -0.55], [-0.13, -0.45, -2.16]]}, {"site": "O3", "mean": -1.93, "tensor": [[-2.14, 0.7, 0.03], [0.66, -2.09, -0.17], [-0.05, -0.16, -1.56]]}, {"site": "O4", "mean": -1.97, "tensor": [[-2.0, 0.1, -0.24], [0.03, -1.8, -0.31], [-0.15, -0.25, -2.11]]}, {"site": "O5", "mean": -1.94, "tensor": [[-1.64, -0.23, 0.09], [-0.29, -2.53, -0.03], [0.11, -0.08, -1.65]]}, {"site": "O6", "mean": -1.75, "tensor": [[-1.62, 0.04, 0], [-0.01, -1.61, 0.04], [0.03, 0.03, -2.02]]}, {"site": "O7", "mean": -1.92, "tensor": [[-2.47, 0.32, -0.1], [0.31, -1.64, -0.13], [-0.09, -0.17, -1.64]]}]}, "measured": ["Measured on Ca3Ga2Ge4O14 (P321): refractive index 1.7996 (at 589 nm, middle principal value)."], "structure": {"cell": {"a": 13.868, "b": 8.166, "c": 4.97, "beta": 91.39}, "sites": [["Ca", "2a", 0, 0, 0], ["Ca", "4c", 0.2137, 0.3821, 0.9998], ["Ga", "4c", 0.1141, 0.7143, 0.4829], ["Ge", "2a", 0, 0.5912, 0], ["Ge", "2b", 0, 0.345, 0.5], ["Ge", "4c", 0.1688, 0.0919, 0.4663], ["O", "4c", 0.0351, 0.7608, 0.7634], ["O", "4c", 0.0681, 0.4384, 0.7556], ["O", "4c", 0.0713, 0.2045, 0.3127], ["O", "4c", 0.1095, 0.5579, 0.2168], ["O", "4c", 0.1539, 0.9033, 0.2997], ["O", "4c", 0.1651, 0.089, 0.8101], ["O", "4c", 0.2308, 0.6812, 0.6817]], "relaxed_in": "r²SCAN", "starting_structure": "a calculated one from the Materials Project"}, "ground_state": {"method": "r²SCAN", "program": "dft", "energy_above_hull_meV_per_atom": 31, "magnetic_order": "none"}, "notes_on_the_results": {"notes": ["Those differ slightly, which adds to the error of any difference between the runs, and can by itself fail a check.", "The field's k-mesh was a little too coarse. So HSE06's response is corrected by two thirds of the change that r²SCAN shows from that mesh to a converged one, since HSE06's electronic permittivity changed by about that share in our tests. Uncorrected, the mean electronic permittivity is 3.16."]}, "run_times": {"this_property": ["HSE06 single point (23 atoms, 9 k-points): 15 s on 16 vCPUs (AMD EPYC).", "HSE06 DFPT permittivity and Born charges with their ground state (23 atoms, 9 k-points): 7.4 min on 16 vCPUs (AMD EPYC).", "r²SCAN DFPT permittivity and Born charges with their ground state (23 atoms, 9 k-points): 41 s on 16 vCPUs (AMD EPYC).", "r²SCAN DFPT permittivity and Born charges with their ground state (23 atoms, 36 k-points, further k-points of its own for the field's response): 2.2 min on 4 vCPUs (AMD EPYC 7R32).", "Together these used 2.4 vCPU-hours."]}}